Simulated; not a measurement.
{"formula": "Ag3PSe4", "space_group": "Pmn2_1", "property": "point defect", "of": {"defect": "Sr on Ag's site", "site": ["Ag", "2a", 0, 0.1622, 0]}, "method": {"name": "r²SCAN supercell at one k-point, searched from several starting structures in PBEsol, corrected for its size, and set against HSE06's band edges", "program": "VASP 6.6.1, with our DFT code for the band edges and the permittivity, and pydefect 0.10.1 for the correction", "known_error": "Twenty donors' levels were 0.15 eV from measured ones on average, but the seven deeper than 0.1 eV were 0.4 off and the worst 1.4; formation energies were 0.5 eV off for Schottky and Frenkel pairs, nearly all in halides, and a like calculation of neutral oxygen vacancies was 0.8 eV off."}, "notes": ["Charges from +1 to −1 were calculated, in a supercell of 48 atoms whose images lie 9.9 Å apart. There, at one mean-value k-point, away from Γ, VASP relaxed eleven defect structures with PBEsol, and then, with r²SCAN, the best at each charge that the defect held. A relaxation stops, often at its first step in the second functional, once it is predicted to gain under 4 meV more in the first or 8 meV in the second, and that gain is counted. One that runs out of steps may have up to 50 meV left. The size correction (after Kumagai and Oba) uses a static permittivity of 10.7 to 11.8 by axis.", "This Sr has its usual valence at a charge of +1, so at −1 the last electrons may be trapped on the host's atoms beside it. Only the nearest neighbours are listed, so longer bonds may be left out.", "The remaining notes are on the crystal's structure and ground state.", "r²SCAN puts Cu's and Ag's filled d levels too high, so such a compound's gap is typically 0.6 to 1.1 eV too narrow, and can close."], "caution": "Some of these results are doubtful; see the notes after them.", "values": {"host_band_gap_eV": 1.41, "stable_charges": [1, -1], "transition_levels": [{"charges": "+1/-1", "above_valence_band_eV": 1.15, "below_conduction_band_eV": 0.26}], "formation_energy_with_fermi_level_at_valence_band_top_eV": {"+1": 0.61, "0": 1.95, "-1": 2.91}, "formation_energy_with_fermi_level_in_mid_gap_eV": 1.31, "growth_for_these_energies": {"favours_the_defect": "most", "chemical_potentials_from_elements_at_0_K_eV": {"Sr": -5.17, "Ag": -0.26}, "in_equilibrium_with": ["solid Ag₇PSe₆ from the Materials Project", "solid Sr₂P₂Se₆ from the Materials Project"]}, "capture_of_a_carrier": {"charge_before": -1, "captures": "hole", "zero_phonon_line_eV": 0.96, "relaxation_energy_eV": 0.37, "mean_phonon_energy_meV": 15, "huang_rhys_factor": null, "classical_barrier_to_nonradiative_capture_eV": 0.24, "emission_peak_if_radiative_eV": 0.59, "emission_width_at_300_K_eV": 0.33}}, "structure": {"cell": {"a": 7.959, "b": 7.343, "c": 6.674}, "sites": [["Ag", "2a", 0, 0.1622, 0], ["Ag", "4b", 0.2045, 0.2793, 0.3778], ["P", "2a", 0, 0.7984, 0.4077], ["Se", "2a", 0, 0.0645, 0.5694], ["Se", "2a", 0, 0.8105, 0.0744], ["Se", "4b", 0.2252, 0.6372, 0.5032]], "relaxed_in": "r²SCAN", "starting_structure": "a calculated one from the Materials Project"}, "ground_state": {"method": "r²SCAN", "program": "our DFT code", "energy_above_hull_meV_per_atom": 2, "magnetic_order": "none"}, "notes_on_the_results": {"notes": ["Aligned by the mean electrostatic potential, HSE06's valence-band top lies 0.38 eV below r²SCAN's, and its conduction-band bottom 0.21 eV above r²SCAN's, whose gap is 0.82 eV with the supercell's settings. Unless it is said below, a deep level stays put while those edges move, so its depth changes by that edge's shift.", "The level (+1/−1) takes more than one electron at once (negative U), and there the charge 0 lies 0.19 eV higher.", "At a charge of +1, it has 5 Se at 3.01 to 3.24 Å, 2 Ag at 3.56 Å and 1 P at 3.60 Å, where Ag had 4 Se at 2.63 to 2.96 Å and 2 Ag at 3.12 Å, and lies 0.3 Å off the site. At a charge of −1, it has 5 Se at 2.97 to 3.37 Å, 1 P at 3.05 Å and 4 Ag at 3.51 to 3.60 Å, where Ag had 4 Se at 2.63 to 2.96 Å and 2 Ag at 3.12 Å, and lies 0.9 Å off the site, and one Se atom has moved 1.3 Å away from the defect's site.", "These energies put the crystal 2 meV per atom above its competing phases of other formulas, which is within the functional's error, so it is taken as level with them, which narrows the chemical potentials' range or fixes them.", "At a charge of −1 the defect can capture a hole from the valence-band top, which frees 0.96 eV. The atoms then move, by 16.8 amu^½ Å in mass-weighted distance, and give 0.37 eV to phonons, so the emission peaks at 0.59 eV. Of that relaxation, 0.04 eV is the correction for the cell's size, mostly for the ions' polarisation beyond it. The motion and its forces are only those within the cell. By the forces that set off that motion, the phonons' mean energy is 15 meV, and so the Huang–Rhys factor is 25. That makes the band 0.17 eV wide at half its height in the cold, and 0.33 eV at 300 K. The two states' parabolas cross 0.24 eV up, which is the classical barrier to capture without light. Any error in HSE06's gap passes into these energies. This capture is at the level (0/−1), 0.96 eV above the valence-band top and 0.44 eV below the conduction-band bottom. That isn't among the levels above, since the state at a charge of 0 misses being stable by 0.19 eV where it comes nearest. In that state, with one unpaired electron and 72% of the atoms' spin on two Se and one P, it has 6 Se at 3.05 to 3.63 Å, 1 P at 3.23 Å and 2 Ag at 3.52 Å, where Ag had 4 Se at 2.63 to 2.96 Å and 2 Ag at 3.12 Å, and lies 0.6 Å off the site, and one Se atom has moved 1.0 Å away from the defect's site. Stiff modes rule the phonons' mean energy, and far softer ones the atoms' motion, so that Huang–Rhys factor can't be trusted. In our tests in GaN, this method's emission peaks were 0.15 to 0.9 eV too low.", "It didn't settle on every site, so a lower one may have been missed.", "The remaining notes are on the crystal's structure and ground state.", "The crystal's relaxation moved far from the starting structure."]}, "run_times": {"this_property": ["Our DFT code, r²SCAN single point (16 atoms, 36 k-points): 24 s on 4 vCPUs (AMD EPYC).", "Our DFT code, HSE06 single point with band energies (16 atoms, 54 k-points, bands at 1 k-point): 6.0 min on 16 vCPUs (Intel Xeon).", "Our DFT code, r²SCAN single point with band energies (16 atoms, 54 k-points, bands at 4 k-points): 28 s on 4 vCPUs (AMD EPYC).", "Our DFT code, r²SCAN DFPT Γ-point phonons, permittivity and Born charges with their ground state (16 atoms, 72 k-points, 252-point k-mesh for the density and further k-points of its own for the field's response): 6.7 min on 16 vCPUs (Intel Xeon).", "pydefect, finite-size charge corrections, 12 runs: 2 to 4 s each on 4 vCPUs, summing to 28 s.", "Its runs, timed or not, include those on the perfect crystal, and any on an element, but not those behind its hull of competing phases."]}}